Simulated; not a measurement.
{"formula": "Sr2SI2", "space_group": "R-3m", "property": "refractive index and optical absorption", "method": {"name": "r²SCAN+rVV10 by independent particles, moved to HSE06's gap, without excitons, local fields, phonons or spin–orbit coupling", "program": "dft", "known_error": "In our tests on 54 crystals with direct gaps over 1.2 eV, it missed the refractive index measured below the gap by 3% on average, while Abbe numbers were about a quarter too high, and absorption near the edge was often only half the measured."}, "notes": ["Local fields would lower the index and the absorption most for light polarised perpendicular to its layers. In our tests on four layered semiconductors, that index less the one within the layers was 0.2 to 0.6 too high, so a large birefringence may be half the real one, and a small one many times too small or of the wrong sign.", "The onsets share the error of HSE06's gap. In our tests on 150 semiconductors to which it gave 1 to 4 eV, HSE06 missed the measured gap by 0.3 eV on average, and was up to about 1 eV too narrow in ionic ones.", "Coordinates of k are in the reciprocal axes of the conventional cell.", "The remaining notes are on the crystal's structure and ground state.", "The gap in r²SCAN+rVV10 is typically 20 to 30% too narrow, by our tests.", "With spin–orbit coupling a gap in r²SCAN+rVV10 is usually too narrow, so it needn't be nearer the real one than the gap without."], "caution": "Some of these results are doubtful; see the notes after them.", "structure": {"cell": {"a": 4.46, "c": 32.003}, "sites": [["Sr", "6c", 0, 0, 0.3857], ["S", "3a", 0, 0, 0], ["I", "6c", 0, 0, 0.2199]], "relaxed_in": "r²SCAN+rVV10", "starting_structure": "a calculated one from the Alexandria database"}, "values": {"refractive_index_at_long_wavelengths": 1.97, "electronic_permittivity": 3.88, "refractive_index_at_589_nm": 2.03, "refractive_index_at_589_nm_by_polarisation": {"across c": 2.03, "along c": 2.04}, "birefringence_at_long_wavelengths": 0.005, "birefringence_at_589_nm": 0.006, "abbe_number": 22, "onset_of_direct_absorption_at_1_per_μm_eV": 4.39, "onset_above_band_gap_eV": 0.49, "onset_of_direct_absorption_at_10_per_μm_eV": 4.49, "direct_absorption_at_589_nm_per_μm": 0, "efficiency_of_an_ideal_solar_cell_0.5_μm_thick_by_direct_absorption_percent": 0.0}, "ground_state": {"method": "r²SCAN+rVV10", "program": "dft", "energy_above_hull_meV_per_atom": 42, "magnetic_order": "none"}, "notes_on_the_results": {"notes": ["Every transition is moved up by 0.60 eV, which makes the least direct gap 4.39 eV, as in HSE06. The band gap in HSE06 is 3.90 eV, and without phonons nothing is absorbed between the two.", "The transition across r²SCAN+rVV10's least direct gap, at the zone-boundary point k = (0.5, 0, 0.5), is allowed: its Kane energy 2|p|²/m is 2.52 eV, as a mean over polarisations (2.1 across c and 3.3 along c). That is summed over the 2 transitions within about 0.03 eV of the lowest.", "Up to 11 eV, the mean ε₂, smoothed by 0.1 eV, has peaks of 3.3 at 5.2 eV, 6.4 at 7.3 eV and 6.5 at 8.0 eV.", "Spin–orbit coupling, which is left out, narrows the least direct gap by 0.29 eV, and may move the onsets by as much."]}, "run_times": {"this_property": ["HSE06 single point with band energies (5 atoms, 49 k-points, bands at 3 k-points): 20 s on 16 vCPUs (Intel Xeon).", "r²SCAN+rVV10 single point with independent-particle optics (5 atoms, 100 k-points, 72 bands, k·p interpolation between the k-points): 40 s on 4 vCPUs (Intel Xeon).", "r²SCAN+rVV10 single point with independent-particle optics (5 atoms, 100 k-points, 1 k-point for the optics, 26 empty bands): 21 s on 4 vCPUs (Intel Xeon).", "Together these used 9.4 vCPU-minutes."]}}